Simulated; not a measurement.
{"formula": "KCaAlF6", "space_group": "Imma", "property": "electric field gradients and quadrupole couplings", "method": {"name": "r²SCAN", "program": "dft", "known_error": "In our tests on 74 crystals, 83 quadrupole couplings of various elements lay typically 10% from the measured ones, and within 25% four times in five, though small ones can be far off."}, "notes": ["The gradients are for atoms at rest. Vzz is the tensor's principal value of largest size. A coupling is the size of eQVzz/h, for the isotope's tabulated quadrupole moment Q (Stone, IAEA, INDC(NDS)-0833, 2021). A site's number counts its element's sites in the structure's order.", "The remaining notes are on the crystal's structure and ground state.", "The gap of a halide in r²SCAN is typically 25 to 35% too narrow, by our tests."], "caution": "Some of these results are doubtful; see the notes after them.", "values": {"sites": {"K": {"Vzz_1e21_V_per_m2": 1.24, "asymmetry": 0.29, "isotope": "39K", "quadrupole_coupling_size_MHz": 1.81, "highest_NQR_line_MHz": 0.92}, "Ca": {"Vzz_1e21_V_per_m2": 4.65, "asymmetry": 0.82, "isotope": "43Ca", "quadrupole_coupling_size_MHz": 4.59, "highest_NQR_line_MHz": 0.912}, "Al": {"Vzz_1e21_V_per_m2": 2.46, "asymmetry": 0.0, "Vzz_axis": "towards a neighbouring F", "isotope": "27Al", "quadrupole_coupling_size_MHz": 8.71, "highest_NQR_line_MHz": 2.61}, "F1": {"Vzz_1e21_V_per_m2": 7.83, "asymmetry": 0.31}, "F2": {"Vzz_1e21_V_per_m2": -0.72, "asymmetry": 0.36}, "F3": {"Vzz_1e21_V_per_m2": 5.42, "asymmetry": 0.45}}}, "structure": {"cell": {"a": 7.075, "b": 7.458, "c": 9.646}, "sites": [["K", "4e", 0, 0.25, 0.5945], ["Ca", "4a", 0, 0, 0], ["Al", "4c", 0.25, 0.25, 0.25], ["F", "4e", 0, 0.25, 0.2013], ["F", "4e", 0, 0.25, 0.8798], ["F", "16j", 0.2202, 0.0813, 0.3791]], "relaxed_in": "r²SCAN", "starting_structure": "a calculated one from the Alexandria database"}, "ground_state": {"method": "r²SCAN", "program": "dft", "energy_above_hull_meV_per_atom": 27, "magnetic_order": "none"}, "notes_on_the_results": {"notes": ["Among the atoms of Al, Vzz lies along 2 different directions.", "By Löwdin's projections, Al's p orbital along the axis of Vzz holds 0.36 electrons, and the two across it 0.38 each on average. These counts move charge from anions to cations, so they compare only between sites with like neighbours, and to about 0.03 electron. In our tests an imbalance of under 0.2 electron followed the gradient poorly.", "Where the asymmetry is near 1, Vzz's sign and axis say little."]}, "run_times": {"this_property": ["r²SCAN single point with electric field gradients (18 atoms, 144 k-points): 16 s on 4 vCPUs (Intel Xeon).", "r²SCAN single point (18 atoms, 144 k-points): 42 s on 4 vCPUs (Intel Xeon).", "Together these used 3.9 vCPU-minutes."]}}